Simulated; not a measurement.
{"step": "CCHC* → CHC* + C*", "covered_by": "CN*, 4 in the cell, or 3.9 a nm²", "face": "Ru(0001)", "about": "Part of a network of reactions for the thermal atomic layer deposition of Ru on itself. The slab was cut from the crystal at rev-vdW-DF2's lattice (a = 2.711, c = 4.276 Å), and is 6.4 Å thick, with its lowest 50% of atoms held. In rev-vdW-DF2's tests of this slab with Cl, CO and an adatom, a finer k-mesh than the energies' moved an energy of adsorption by up to 0.01 eV (0.5%), a wider cell (where the site was the same) by 0.01 eV (0.6%), and more held layers by 0.07 eV (3.3%), where the percentages are of those energies' mean size.", "method": "Plane-wave PAW DFT in our DFT code. rev-vdW-DF2 made the structures and vibrations, from starts that learned potentials proposed, and r²SCAN+rVV10, optB88-vdW and RPBE are single points on those structures. optB88-vdW is close kin to rev-vdW-DF2, so their agreement shows little. RPBE has no dispersion, so it binds large fragments too weakly, to the slab and to each other. A star marks what is adsorbed. Energies are electronic, with no zero-point energy unless they say so. PET-MAD ran with D3 dispersion. The slab is Ru64, with its lowest 32 atoms held, in a cell of 1.02 nm² by 22.5 Å, with a dipole correction. Its k-mesh is 2×2 shifted for structures and 3×3 shifted for energies, which are extrapolated from a Gaussian smearing of 0.2 eV. Each energy had a search for lower electronic states. rev-vdW-DF2's also tested for a magnet, and the other methods have spin only where it found one. In a bond or a structure the slab's atoms are marked (s) and the layer's (l), and z is from the slab's highest atom under the layer alone. Atoms count as bonded within 1.22 times the sum of their covalent radii plus 0.1 Å, and hollows of different stacking aren't told apart. Wavenumbers are with the slab held still, so by the reduced mass the stretch of a bond to one of its atoms is too low, by up to about half where that atom is much the lighter. The layer is held still too, so the stretch of a heavy atom's bond to one of its light atoms can be several times too low. The layer's copies are spectators, and whatever the equation names is added to them. Every structure has that same count, which stay whole on the slab but are arranged anew, and its energy is taken against the layer alone, as its own search arranged it, which needn't be the lowest way. What is added can squeeze the spectators into the rest of a small cell, which can cost more than on a wide face at this coverage. Only a metal atom that is added, bare or in a complex, may bond to spectators, and not if one of its ligands is their like. Any other bond to one counts as another species, and so as another step. Whether such a layer would form, or last at a process's temperature, isn't tested here. Each reactant and product is at its lowest found, in a cell of its own with the whole layer.", "the_layer_alone_in_rev-vdW-DF2": {"copies_by_their_bonds": {"C to 3 Ru; N to 2 Ru": 4}}, "search": "The learned potential PET-MAD began 18 scans and 40 guesses with the bonds half made, tried tops in 64 further arrangements of the spectators, and refined the lowest. DFT tried 3 of its lowest paths, and a lower one may exist. Moves between sites, of the spectators too, are taken to be faster than the step.", "known_errors": ["Against 15 barriers of small molecules on Ru, Rh, Ir and NiAl, derived from measurements (three are those of functionals that match molecular beams, one of them RPBE), the mean absolute error was 0.41 eV (46% of the mean size) in rev-vdW-DF2, 0.50 (55%) in r²SCAN+rVV10, 0.35 (39%) in optB88-vdW and 0.16 (18%) in RPBE. On average rev-vdW-DF2 put the 7 from the gas 0.56 eV (77%) too low, the 5 splittings on the surface 0.29 eV (31%) too low and the 3 recombinations 0.28 eV (22%) too high. In rev-vdW-DF2, 29 differences between them of over 0.2 eV (0.87 on average) were 58% off, and 86% had the right sign. So rev-vdW-DF2 missed our pass mark (0.2 eV and 25%, with differences under 50% off and 85% right in sign). RPBE met it. Trends between faces are barely tested. No measured case had a halogen, a precursor or a large ligand, or was on Mo or a silicide.", "That check is of clean faces. Among spectators only two values were checked, water's binding among O on Ru and CO's barrier to burning among O on Rh (with 0.44 of a layer, against the measured 0.5), and the mean absolute error was 0.18 eV (20% of the mean size) in rev-vdW-DF2, 0.33 (37%) in r²SCAN+rVV10, 0.18 (21%) in optB88-vdW and 0.27 (30%) in RPBE. These are too few for a pass.", "A lower arrangement may exist. A fragment that is no step's reactant has seldom had such a start.", "Of 161 random states and tops on covered faces, a search twice as long from another seed found one lower by over 0.1 eV for 29 (18%), by 1.12 eV at most, and only a higher one for 25. It found one for 1 of the 2 that had none.", "In 14 random cases with no spin in the narrower cells, VASP's r²SCAN+rVV10 gave the saddles' heights over their two ends within 0.008 eV of this program's on average (1.0% of their mean size), and 0.04 eV at worst."], "outcome": "The top is a saddle that was converged on DFT's forces, with a negative curvature along its mode. DFT relaxations from its two sides gave the structures before and after it. Those could stop at 0.05 eV/Å, so either may be a shelf and no true minimum.", "top_above_the_reactants_eV": {"covered": {"rev-vdW-DF2": 1.14, "r²SCAN+rVV10": 1.1, "optB88-vdW": 1.14, "RPBE": 1.22, "range": "0.12 eV, 10% of their mean size (0.04 eV without RPBE)"}, "clean": {"rev-vdW-DF2": 0.91, "r²SCAN+rVV10": 0.86, "optB88-vdW": 0.95, "RPBE": 0.96}}, "top_above_the_products_eV": {"covered": {"rev-vdW-DF2": 0.91, "r²SCAN+rVV10": 1.01, "optB88-vdW": 0.85, "RPBE": 0.83, "range": "0.18 eV, 20% of their mean size (0.16 eV without RPBE)"}, "clean": {"rev-vdW-DF2": 1.23, "r²SCAN+rVV10": 1.34, "optB88-vdW": 1.25, "RPBE": 1.23}}, "reaction_energy_eV": {"covered": {"rev-vdW-DF2": 0.23, "r²SCAN+rVV10": 0.1, "optB88-vdW": 0.29, "RPBE": 0.39, "range": "0.29 eV, 115% of their mean size (0.19 eV without RPBE)", "signs": "agree"}, "clean": {"rev-vdW-DF2": -0.33, "r²SCAN+rVV10": -0.47, "optB88-vdW": -0.3, "RPBE": -0.27}}, "rise_of_the_top_from_the_clean_face_eV": {"rev-vdW-DF2": 0.73, "r²SCAN+rVV10": 0.83, "optB88-vdW": 0.6, "RPBE": 0.77, "range": "0.23 eV, 31% of their mean size (0.23 eV without RPBE)", "signs": "agree"}, "rates": {"about": "By transition-state theory, at kT/h over the highest in free energy of the top and the two sides, with no tunnelling, diffusion or count of equivalent paths. Where two fragments meet, a constant is per site, and is to be multiplied by both coverages. The adsorbate's atoms vibrate harmonically on a rigid slab, with imaginary modes and those under 50 cm⁻¹ raised to that, which understates the entropy of what is loosely bound. They leave out the layer's own vibrations and the entropy of its arrangements.", "°C": [200, 300, 400], "forward": {"rev-vdW-DF2_zero_point_change_to_the_top_eV": -0.08, "rev-vdW-DF2_prefactor_over_the_top_at_300_°C_per_s": "1.5e+13", "log10_rate_constant_per_s": {"rev-vdW-DF2": [1.9, 3.9, 5.4], "r²SCAN+rVV10": [2.2, 4.2, 5.6], "optB88-vdW": [1.8, 3.9, 5.3], "RPBE": [1.0, 3.2, 4.8], "range": [1.2, 1.0, 0.8], "range_without_RPBE": [0.4, 0.3, 0.3]}}, "backward": {"rev-vdW-DF2_zero_point_change_to_the_top_eV": -0.04, "rev-vdW-DF2_prefactor_over_the_top_at_300_°C_per_s": "8.5e+12", "log10_rate_constant_per_s": {"rev-vdW-DF2": [3.6, 5.3, 6.5], "r²SCAN+rVV10": [2.5, 4.4, 5.7], "optB88-vdW": [4.2, 5.8, 6.9], "RPBE": [4.5, 6.0, 7.1], "range": [2.0, 1.6, 1.4], "range_without_RPBE": [1.7, 1.4, 1.2]}}}, "in_rev-vdW-DF2": {"apart": {"CCHC*": "C to 3 Ru (×2); C to 1 Ru", "C*": "C to 3 Ru", "CHC*": "C to 3 Ru (×2)"}, "along_the_path": {"before": {"eV_against_the_top_on_the_structures_mesh": -1.07, "parting_C1–C2_Å": 1.46, "bonded": "C to 3 Ru (×2); C to 1 Ru"}, "top": {"eV_against_the_top_on_the_structures_mesh": 0.0, "parting_C1–C2_Å": 2.14, "bonded": "C to 3 Ru (×2); C to 1 Ru"}, "after": {"eV_against_the_top_on_the_structures_mesh": -0.65, "parting_C1–C2_Å": 3.24, "bonded": "C to 3 Ru (×3)"}}, "at_the_top": {"bonds_to_the_slab_Å": {"C1–Ru(s)": [1.92, 1.92, 2.03], "C2–Ru(s)": [2.08], "C4–Ru(s)": [2.02, 2.04, 2.14]}, "own_bonds_Å": {"C2–H3": 1.08, "C2–C4": 1.34}, "bader_charge_e": -0.92, "bader_charges_e": {"C1": -0.53, "C2": -0.18, "H3": 0.17, "C4": -0.38}, "work_function_eV": {"the_layer_alone": 6.03, "with_it": 5.92}, "wavenumbers_cm-1": "298i 276 361 394 432 493 514 536 635 871 1358 3177", "to_the_nearest_spectators_Å": ["C4–N(l) 3.11", "C1–N(l) 3.64", "C2–N(l) 3.66"], "structure_Å": "C1 0.00 0.00 1.10; C2 0.38 1.91 2.00; H3 -0.12 1.82 2.96; C4 1.39 2.50 1.34; Ru(s) -0.05 1.69 -0.02; Ru(s) 1.41 -0.74 0.03; Ru(s) -1.41 -0.71 0.01; Ru(s) 2.76 1.63 0.09; Ru(s) 1.35 4.01 -0.01; N(l) 3.50 0.30 1.95; N(l) -0.35 -3.44 2.25; N(l) -2.71 3.88 1.88"}}, "run_times": ["a search for a fragment's layers with the learned potential PET-MAD (92 atoms): 2,597 s on 16 vCPUs (AMD EPYC).", "anneals by molecular dynamics, and relaxations with a learned potential, and not DFT (72 atoms): 76 s on one shared H100.", "relaxations with a learned potential, and not DFT (72 atoms): 1 s on one shared H100.", "rev-vdW-DF2 relaxation of a slab in our DFT code, 4 runs (72 atoms): 41 to 58 s each on 16 vCPUs (AMD EPYC).", "rev-vdW-DF2 single point on a slab in our DFT code, with a search for lower electronic states, 3 runs (72 to 76 atoms): 35 to 366 s each on 16 vCPUs (AMD EPYC, Intel Xeon).", "a search for a fragment's poses with the learned potential PET-MAD (68 atoms): 120 s on 16 vCPUs (AMD EPYC).", "a search for a step's saddles with the learned potential PET-MAD, 2 runs (68 to 76 atoms): 472 to 1,157 s each on 16 vCPUs (AMD EPYC, Intel Xeon).", "a search for a fragment's poses among spectators with the learned potential PET-MAD (76 atoms): 333 s on 16 vCPUs (AMD EPYC).", "rev-vdW-DF2 search for a saddle and its ends in our DFT code, with the learned potential PET-MAD choosing the steps (76 atoms): 1,712 s on 16 vCPUs (Intel Xeon).", "r²SCAN+rVV10 single point on a slab in our DFT code, with a search for lower electronic states, 2 runs (72 to 76 atoms): 113 to 176 s each on 16 vCPUs (AMD EPYC, Intel Xeon).", "optB88-vdW single point on a slab in our DFT code, with a search for lower electronic states, 2 runs (72 to 76 atoms): 60 to 77 s each on 16 vCPUs (AMD EPYC, Intel Xeon).", "RPBE single point on a slab in our DFT code, with a search for lower electronic states, 2 runs (72 to 76 atoms): 32 to 55 s each on 16 vCPUs (AMD EPYC).", "rev-vdW-DF2 force constants of an adsorbate by finite differences in our DFT code (76 atoms): 321 s on 16 vCPUs (AMD EPYC)."]}